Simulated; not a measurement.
{"formula": "Ca3Si2O7", "space_group": "Ima2", "property": "Seebeck coefficient against doping and temperature", "of": {"carriers": "holes"}, "method": {"name": "Boltzmann equation at a constant relaxation time, on r²SCAN's bands with spin–orbit coupling", "program": "The DFT code and BoltzTraP2 26.3.1", "known_error": "In our only tests with gaps over 1 eV in r²SCAN, on three oxides and TiCoSb, whose gaps reach 2.2 eV, it fell short of all 14 measured coefficients, typically by a third. Our checks add no k-points between the lines that a note describes, so a value can occasionally be off by several times what they show, above all where many bands cross near an edge, as in a supercell."}, "notes": ["Each mass is that of one parabolic band with as many holes and the same conductivity or Seebeck coefficient.", "The values without an axis are for grains of all orientations side by side.", "While one sign of carrier conducts, the coefficient depends on how the relaxation time changes with energy, and not on its length. The second set of values has scattering in proportion to the density of states, which in doped crystals missed measurements by more, nearly always falling short, and sometimes had the wrong sign.", "Doping only moves the Fermi level in the static crystal's bands, which is crude at 10²¹ per cm³. Phonon drag and polarons are left out, and whether the crystal can be so doped or so heated isn't calculated.", "The remaining notes are on the crystal's structure and ground state.", "The gap in r²SCAN is typically 20 to 30% too narrow, by our tests."], "caution": "Some of these results are doubtful; see the notes after them.", "structure": {"cell": {"a": 21.97, "b": 5.084, "c": 11.436}, "sites": [["Ca", "4a", 0, 0, 0], ["Ca", "4b", 0.25, 0.0011, 0.2984], ["Ca", "8c", 0.1043, 0.5031, 0.23], ["Ca", "8c", 0.1682, 0.5032, 0.5231], ["Si", "4a", 0, 0, 0.2527], ["Si", "4b", 0.25, 0.5728, 0.1092], ["Si", "8c", 0.1004, 0.0588, 0.4204], ["O", "4b", 0.25, 0.2473, 0.6095], ["O", "4b", 0.25, 0.7078, 0.9779], ["O", "8c", 0.041, 0.1878, 0.3429], ["O", "8c", 0.0419, 0.6788, 0.6716], ["O", "8c", 0.0917, 0.1931, 0.5476], ["O", "8c", 0.0962, 0.7426, 0.4156], ["O", "8c", 0.1589, 0.1983, 0.3584], ["O", "8c", 0.1912, 0.7032, 0.176]], "relaxed_in": "r²SCAN", "starting_structure": "a measured one from the Crystallography Open Database"}, "values": {"net_doping_per_cm3": [1e+18, 1e+19, 1e+20, 1e+21], "seebeck_coefficient_microvolt_per_K": {"300 K": [742, 544, 346, 152], "600 K": [803, 605, 406, 209], "900 K": [844, 646, 447, 250]}, "seebeck_coefficient_with_scattering_by_density_of_states_microvolt_per_K": {"300 K": [712, 513, 317, 136], "600 K": [784, 585, 387, 191], "900 K": [822, 624, 425, 228]}, "seebeck_coefficient_by_axis_microvolt_per_K": {"a": {"300 K": [null, null, null, null], "600 K": [null, null, null, null], "900 K": [null, null, null, null]}, "b": {"300 K": [760, 562, 364, 178], "600 K": [837, 639, 441, 245], "900 K": [886, 687, 489, 293]}, "c": {"300 K": [741, 543, 345, 148], "600 K": [792, 594, 395, 196], "900 K": [828, 630, 432, 234]}}, "conductivity_over_relaxation_time_1e18_per_ohm_m_s": {"300 K": [0.0027, 0.027, 0.26, 2.3], "600 K": [0.0017, 0.017, 0.17, 1.6], "900 K": [0.0013, 0.013, 0.13, 1.2]}, "conductivity_over_relaxation_time_by_axis_1e18_per_ohm_m_s": {"a": {"300 K": [null, null, null, null], "600 K": [null, null, null, null], "900 K": [null, null, null, null]}, "b": {"300 K": [0.002, 0.02, 0.2, 1.8], "600 K": [0.0016, 0.016, 0.16, 1.6], "900 K": [0.0014, 0.014, 0.14, 1.4]}, "c": {"300 K": [0.0015, 0.015, 0.15, 1.3], "600 K": [0.00093, 0.0093, 0.092, 0.84], "900 K": [0.00065, 0.0065, 0.065, 0.6]}}, "fermi_level_below_the_valence_band_top_eV": {"300 K": [-0.17, -0.11, -0.05, 0.02], "600 K": [-0.4, -0.28, -0.16, -0.03], "900 K": [-0.64, -0.46, -0.28, -0.09]}, "conductivity_mass_in_electron_masses": {"300 K": [11, 11, 11, 12], "600 K": [16, 16, 16, 18], "900 K": [22, 22, 22, 23]}, "seebeck_mass_in_electron_masses": {"300 K": [6.9, 6.9, 6.8, 6.2], "600 K": [5.5, 5.5, 5.5, 5.2], "900 K": [5.0, 5.0, 5.0, 4.9]}, "highest_power_factor_over_relaxation_time_1e10_W_per_m_K2_s": {"300 K": 5.5, "600 K": 7.0, "900 K": 7.6}, "doping_at_that_power_factor_per_cm3": {"300 K": 7e+20, "600 K": 1e+21, "900 K": 1e+21}, "seebeck_coefficient_at_that_power_factor_microvolt_per_K": {"300 K": 187, "600 K": 209, "900 K": 250}, "gap_of_these_bands_eV": 5.35}, "ground_state": {"method": "r²SCAN", "program": "dft", "energy_above_hull_meV_per_atom": 1, "magnetic_order": "none"}, "notes_on_the_results": {"notes": ["The holes are so heavy that they may hop rather than move in bands, which the calculation assumes.", "The bands have a gap of 5.35 eV, against a gap of 5.36 eV without spin–orbit coupling.", "Within 0.3 eV of their top, the valence bands have maxima at a point near k = (0, 0.25, 0) (2 valleys), at the zone-boundary point k = (0.5, 0.5, 0.5) (2 valleys, 0.04 eV lower), at the zone-boundary point k = (0, 0.5, 0.5) (one valley, 0.10 eV lower), at the zone-boundary point k = (0.5, 0.5, 0.5) (one valley, 0.13 eV lower) and further off at other points. Here k is in the reciprocal axes of the conventional cell. Valleys with a barrier of under 15 meV between them count as one. Where two bands cross, the interpolation can make the crossing look like a valley.", "The sums count the calculated bands' states within 1.2 eV of the band edges, with BoltzTraP2's limit on the Fermi function's argument (fd._FD_XMAX) set to 60. For the second set, our script finds the mean squared velocity at each energy in bins of 0.005 meV, on up to eight randomly shifted k-meshes.", "BoltzTraP2 interpolated the bands from 333 k-points that symmetry leaves distinct, and misses further points near the edges by about 2 meV. The crystal's lattice planes lie up to 11.0 Å apart, so each k-point near a band edge was put on a line of 16 across the zone, at right angles to those planes. As a check, the sums were repeated with lines of half as many, and with a Fourier series that is smoother from one line to the next, each time with other random shifts. That changes the given tables of Seebeck coefficients and conductivities by 5% or less, with a coefficient's size taken as at least 86 μV/K and at most 500. Any that it changes by over 5%, or doesn't give, is null, as is an axis's coefficient wherever its conductivity is. So is any mass or power factor that rests on one, or itself changes by over 10%, or whose best doping isn't settled.", "The highest power factor is sought among the dopings of 10¹⁷ to 10²¹ per cm³ that give the coefficient the carriers' own sign, and leave the Fermi level within 0.5 eV of the gap. At 600 and 900 K it is still rising at one of those limits."]}, "run_times": {"this_property": ["r²SCAN+SOC single point with band energies, 3 runs (48 atoms, 24 k-points): from 1.7 min (bands at 19 k-points) to 3.9 min (bands at 71 k-points) on 16 vCPUs (AMD EPYC), summing to 7.5 min.", "r²SCAN+SOC single point with band energies, 2 runs (48 atoms, 24 k-points, bands at 131 k-points): 6.5 to 19 min each on 16 vCPUs (Intel Xeon).", "BoltzTraP2, band interpolation and Boltzmann transport, 3 runs (48 atoms, 70 bands): from 52 s (179 irreducible k-points) to 70 s (333 irreducible k-points) on 4 vCPUs (AMD EPYC), summing to 3.0 min.", "BoltzTraP2, band interpolation and search for valleys (48 atoms, 70 bands, 77 irreducible k-points): 4 s on 4 vCPUs (Intel Xeon).", "Together these used 8.9 vCPU-hours."]}}